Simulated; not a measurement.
{"formula": "Y3Co4Si4", "space_group": "Immm", "property": "a calculation that gave no result", "of": {"calculation": "the spins' linear response", "settings": {"transition": "Curie", "functional": "r2SCAN"}}, "method": {"name": "the spins' linear response, for the crystal as relaxed in r²SCAN", "program": "dft"}, "notes": ["The remaining notes are on the crystal's structure and ground state.", "r²SCAN puts the magnetic metals Cr, Fe and Co too low in energy beside many of their compounds, so one that has been made can seem unstable, most of all where that element is among its competing phases.", "r²SCAN can give a metal moments that are too large, or that the real one lacks, and can choose the wrong order."], "structure": {"cell": {"a": 3.869, "b": 3.949, "c": 23.449}, "sites": [["Y", "2a", 0, 0, 0], ["Y", "4j", 0.5, 0, 0.3519], ["Co", "4i", 0, 0, 0.25], ["Co", "4j", 0.5, 0, 0.0999], ["Si", "4i", 0, 0, 0.4491], ["Si", "4j", 0.5, 0, 0.1993]], "relaxed_in": "r²SCAN", "starting_structure": "a calculated one from the Alexandria database"}, "ground_state": {"method": "r²SCAN", "program": "dft", "energy_above_hull_meV_per_atom": 72, "magnetic_order": "ferromagnetic"}, "notes_on_the_results": {"notes": ["The calculation in r²SCAN gave no ordering temperature. The response couldn't be completed, as happens where a moment dies on the finer mesh or the state is unstable, so there are no values."]}, "run_times": {"this_calculation": ["r²SCAN single point (11 atoms, 96 k-points, spin-polarised, light settings): 15 s on 4 vCPUs (AMD EPYC).", "r²SCAN single point with exchange couplings, stopped by an error (11 atoms, 675 k-points, spin-polarised): 2.8 min on 16 vCPUs (AMD EPYC).", "Together these used 46 vCPU-minutes."]}}